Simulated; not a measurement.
{"formula": "NbP3O9", "space_group": "Cc", "property": "effective masses", "method": {"name": "r²SCAN without spin–orbit coupling or phonons, as the bare bands' conductivity masses, averaged over each edge's carriers at 300 K", "program": "The DFT code and BoltzTraP2 26.3.1"}, "notes": ["A carrier's mass is the harmonic mean over directions.", "The distance to the next band is the least at one k-point, among the states within 0.1 eV of the edge.", "A density-of-states mass is that of one band with both spins which would hold as many carriers.", "The moments are held in their order, which a real crystal may have lost at 300 K. Another order, even of nearly the same energy, can halve or double a heavy mass.", "Values are capped at 50 mₑ. A heavier mass is only rough, and the interpolation's noise can make it far too light.", "Coordinates of k are in the reciprocal axes of the conventional cell.", "The remaining notes are on the crystal's structure and ground state.", "r²SCAN can choose the wrong magnetic order, or give one to a crystal that really has none."], "caution": "Some of these results are doubtful; see the notes after them.", "values": {"electron_mass_mₑ": 13, "electron_masses_by_direction_mₑ": {"at 6° from the normal to the bc plane": 5.3, "at 6° from c": 40, "along b": "over 50"}, "electron_density_of_states_mass_mₑ": 9.3, "effective_density_of_conduction_states_at_300_K_per_cm3": 7.1e+20, "conduction_bottom_at": "zone-boundary point k = (1, 0, 0)", "distance_to_the_next_conduction_band_of_its_spin_eV": 0.0, "distance_to_the_conduction_bottom_of_the_other_spin_eV": 0.92, "hole_mass_mₑ": 9.5, "hole_masses_by_direction_mₑ": {"at 8° from c": 5.3, "at 8° from the normal to the bc plane": 14, "along b": 18}, "hole_density_of_states_mass_mₑ": 4.5, "effective_density_of_valence_states_at_300_K_per_cm3": 2.4e+20, "valence_top_at": "zone-boundary point k = (1, 0, 0)", "distance_to_the_next_valence_band_of_its_spin_eV": 0.0, "distance_to_the_valence_top_of_the_other_spin_eV": "over 3"}, "structure": {"cell": {"a": 13.776, "b": 6.635, "c": 9.736, "beta": 127.55}, "sites": [["Nb", "4a", 0, 0.2377, 0], ["P", "4a", 0.1443, 0.4126, 0.8256], ["P", "4a", 0.2569, 0.0681, 0.7661], ["P", "4a", 0.3553, 0.3983, 0.6715], ["O", "4a", 0.045, 0.339, 0.8303], ["O", "4a", 0.1085, 0.479, 0.1658], ["O", "4a", 0.1398, 0.0159, 0.1109], ["O", "4a", 0.2347, 0.2325, 0.863], ["O", "4a", 0.2323, 0.4437, 0.4853], ["O", "4a", 0.3239, 0.1809, 0.7022], ["O", "4a", 0.346, 0.0771, 0.4025], ["O", "4a", 0.3697, 0.462, 0.3032], ["O", "4a", 0.461, 0.3802, 0.668]], "relaxed_in": "r²SCAN", "starting_structure": "a calculated one from the Alexandria database"}, "ground_state": {"method": "r²SCAN", "program": "dft", "energy_above_hull_meV_per_atom": 76, "magnetic_order": "ferromagnetic", "kind_of_order_is_decided_in_this_method": false}, "notes_on_the_results": {"notes": ["Electrons, whose edge lies at the zone-boundary point k = (1, 0, 0): 5.29 mₑ at 6° from the normal to the bc plane, 40.5 at 6° from c and 74 along b, with a harmonic mean of 13.2. Their density-of-states mass, that of one band with both spins which would hold as many carriers as all their valleys do, is 9.30 mₑ. At the edge's own wavevector, the next band of its spin lies 0.16 eV higher. Among the states within 0.1 eV of the edge, that vertical distance falls to zero. The other spin's edge lies about 0.92 eV higher.", "Holes, whose edge lies at the zone-boundary point k = (1, 0, 0): 5.34 mₑ at 8° from c, 13.7 at 8° from the normal to the bc plane and 17.7 along b, with a harmonic mean of 9.48. Their density-of-states mass, that of one band with both spins which would hold as many carriers as all their valleys do, is 4.54 mₑ. At the edge's own wavevector, the next band of its spin lies 0.13 eV lower. Among the states within 0.1 eV of the edge, that vertical distance falls to zero. The other spin's edge lies about 4.32 eV lower.", "The gap of these bands, 0.65 eV, is well under HSE06's, 2.05, so their edges may be other states than the real ones, or have other shapes.", "The remaining notes are on the crystal's structure and ground state.", "The magnetic order is undecided, since the lowest states are too close to rank with confidence.", "The gap depends on the order: in r²SCAN and on the same k-points, another state, with opposed spins and no net moment, has a gap that is 0.08 eV wider.", "Without a U, the gap in r²SCAN of a compound with moments on an open d shell can be several times too narrow."], "on_the_method": {"known_error": "We have no test on magnets or on bands as narrow as its electrons' and holes', whose masses depend strongly on the functional, and whose real carriers often hop as small polarons."}}, "run_times": {"this_property": ["r²SCAN single point with band energies, 6 runs (26 atoms, 144 k-points, spin-polarised): from 40 s (bands at 24 k-points) to 3.1 min (bands at 320 k-points) on 16 vCPUs (AMD EPYC), summing to 9.8 min.", "BoltzTraP2, band interpolation and Boltzmann transport (26 atoms, 6 bands, 342 irreducible k-points): 6 s on 4 vCPUs (AMD EPYC).", "Together these used 2.6 vCPU-hours."]}}